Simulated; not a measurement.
{"material": "amorphous Al₇₈Ta₂₂ oxide", "family": "amorphous high-κ oxides", "design": {"base": "Al", "second": "Ta", "second_percent": 22, "third": null, "third_percent": 0, "fourth": null, "fourth_percent": 0, "nitrogen": 0}, "nominal_atomic_percent": {"Al": 28.68, "O": 63.24, "Ta": 8.09}, "method": "One cell of this glass, which learned potentials quenched from the melt and DFT then relaxed. One cell's values scatter about the glass's. Springs kept the hot anions from pairing. So fast a quench leaves more disorder than a real glass has, and the composition may really crystallise or unmix. VASP then calculated the cells in r²SCAN+rVV10 at one k-point, without spin. A cell counts as relaxed if no force is over 0.15 eV/Å. A learned potential proposes how the ions follow a strain or a field, and directions in which it slides are pinned. That can leave one cell's modulus a fifth too high. The moduli are Voigt's averages, an upper bound. Neighbours are counted within 1.32 times the cation's usual distance to its three nearest anions, and their means are over the cations. The mean bond length averages each kind of bond's median. The formation energy is from the elements' crystals and molecules, whose runs had their own cutoff and k-meshes, with no correction. The electrons' responses are plain r²SCAN's. The spectrum is of independent electrons on a finer mesh, with the empty bands raised by HSE06's shift. Tauc's line is fitted where α is 30,000 to 200,000 per cm, and no gap is given where it ends well below the cells' lowest transitions. The index is at 633 nm, from ε∞ in a finite field, with that spectrum's dispersion.", "check_against_measurements": {"summary": "Against measurements on dense films and bulk glasses of oxides and oxynitrides, this method's mean error, and its root-mean-square error in a change, were: density 1% low and 5% (45 cases); Young's modulus 18% low and 21% (29 cases); index 1% high and 3% (34 cases); dielectric constant κ 3% low and 37% (76 cases); Tauc gap 13% low and 23% (31 cases, and 1 with no value). Over amorphous materials of all sorts, they were 1% high and 2% for 50 bond lengths, and 1% high and 13% for 53 coordination numbers. No formation energy or thermal conductivity was compared.", "properties": {"density": {"bar": "met", "least_change_taken_as_resolved": "12%"}, "Young's modulus": {"bar": "missed, with an error in a change of 21% (23% among films), against a bar of 11% and 64% for predicting no change", "least_change_taken_as_resolved": "26%"}, "refractive index": {"bar": "missed, with an error in a change of 4.1% among films, against a bar of 3.5% and 19% for predicting no change", "least_change_taken_as_resolved": "7%"}, "dielectric constant κ": {"bar": "missed, with an error in a change of 37% (45% among films), against a bar of 15% and 90% for predicting no change", "least_change_taken_as_resolved": "57%"}, "Tauc gap": {"bar": "missed, with an error in a change of 23%, against a bar of 9% and 39% for predicting no change", "least_change_taken_as_resolved": "26%"}, "mean bond length": {"bar": "missed, with an error in a change of 2.7% among films, against a bar of 2% and 22% for predicting no change", "least_change_taken_as_resolved": "4%"}, "mean coordination number": {"bar": "missed, with an error in a change of 13% (15% among films), against a bar of 10% and 69% for predicting no change", "least_change_taken_as_resolved": "17%"}}}, "atoms_in_the_cell": {"Al": 28, "O": 62, "Ta": 8}, "density_g_per_cm3": 4.709, "youngs_modulus_gpa": 137.288, "mean_coordination": 4.833, "mean_bond_length_angstrom": 1.846, "formation_energy_ev_per_atom": -3.155, "static_dielectric_constant": 10.843, "refractive_index": 1.806, "tauc_gap_ev": 5.155, "bulk_modulus_gpa": 101.614, "shear_modulus_gpa": 53.846, "electronic_dielectric_constant": 3.183, "hse06_gap_between_levels_at_gamma_ev": 4.975, "failures": [], "structure_from_the_learned_potential": {"cubic_cell_side_angstrom": 10.414, "positions_angstrom": {"Al": [[7.372, 6.539, 8.838], [6.5, 9.298, 4.142], [2.414, 4.411, 0.78], [6.196, 10.338, 1.259], [7.657, 2.778, 2.278], [4.894, 6.587, 0.63], [1.353, 0.708, 2.938], [2.512, 5.211, 8.04], [7.86, 4.536, 7.309], [9.561, 4.449, 1.347], [5.609, 7.076, 6.48], [9.128, 7.529, 4.357], [3.794, 9.065, 2.107], [3.702, 1.608, 1.712], [5.016, 4.295, 2.636], [9.532, 7.716, 7.596], [3.931, 2.099, 4.442], [1.377, 6.765, 5.693], [4.007, 3.259, 9.396], [7.866, 4.453, 4.327], [8.337, 10.11, 5.843], [9.818, 2.765, 5.961], [6.324, 6.599, 3.575], [6.286, 4.361, 10.306], [6.811, 1.726, 8.643], [4.297, 0.285, 9.208], [7.221, 9.308, 8.77], [6.949, 1.919, 5.572]], "O": [[5.883, 4.816, 4.2], [7.474, 1.048, 1.72], [7.368, 2.682, 4.046], [10.341, 1.143, 2.116], [6.624, 0.168, 5.387], [10.173, 7.556, 5.8], [0.933, 10.227, 4.389], [0.66, 7.947, 8.516], [5.85, 7.81, 4.87], [5.152, 6.158, 2.32], [2.377, 2.122, 3.251], [4.806, 2.369, 2.905], [2.773, 0.091, 2.047], [9.224, 6.093, 0.793], [2.343, 8.237, 6.014], [8.839, 2.924, 0.708], [1.952, 6.176, 0.711], [7.231, 2.692, 7.243], [6.743, 9.105, 0.163], [6.241, 7.746, 7.973], [0.857, 4.13, 1.793], [2.739, 8.063, 3.113], [3.977, 4.142, 7.753], [3.131, 6.647, 8.788], [4.495, 4.918, 10.357], [8.735, 4.136, 5.829], [3.231, 4.521, 2.428], [7.42, 4.716, 9.027], [3.166, 2.775, 0.557], [6.347, 5.355, 6.675], [3.362, 1.716, 8.633], [10.012, 7.581, 2.825], [6.59, 6.466, 0.089], [5.231, 2.553, 5.628], [4.734, 0.593, 0.524], [3.968, 8.078, 0.636], [3.072, 9.496, 8.924], [8.11, 0.744, 9.371], [4.099, 6.218, 6.027], [9.184, 9.442, 0.947], [8.744, 4.202, 2.838], [7.943, 6.237, 4.338], [5.732, 2.781, 9.561], [1.261, 8.59, 0.866], [0.508, 3.113, 4.676], [1.997, 3.968, 9.275], [8.439, 7.916, 9.336], [5.871, 0.187, 8.393], [8.612, 6.205, 7.555], [1.351, 0.612, 7.243], [0.117, 2.914, 7.56], [7.206, 7.808, 2.49], [0.462, 1.223, 9.908], [5.397, 9.683, 2.751], [8.296, 9.073, 4.436], [1.446, 5.449, 6.762], [8.477, 9.219, 7.316], [1.365, 5.955, 4.021], [8.893, 1.311, 5.789], [6.418, 3.871, 1.572], [3.551, 0.519, 5.185], [3.221, 3.785, 4.915]], "Ta": [[9.243, 0.91, 0.616], [1.371, 2.027, 8.564], [2.075, 10.033, 5.811], [1.348, 7.275, 2.184], [1.694, 4.064, 3.644], [4.742, 4.45, 6.018], [2.172, 8.019, 9.597], [8.268, 7.765, 0.933]]}}, "structure_relaxed_by_dft": {"cubic_cell_side_angstrom": 10.406, "positions_angstrom": {"Al": [[7.369, 6.545, 8.841], [6.502, 9.28, 4.122], [2.429, 4.419, 0.763], [6.173, 10.335, 1.265], [7.655, 2.774, 2.28], [4.898, 6.589, 0.641], [1.326, 0.705, 2.954], [2.532, 5.204, 8.016], [7.862, 4.544, 7.309], [9.556, 4.448, 1.328], [5.58, 7.077, 6.49], [9.13, 7.524, 4.352], [3.766, 9.053, 2.112], [3.672, 1.599, 1.708], [5.01, 4.29, 2.638], [9.528, 7.715, 7.595], [3.915, 2.097, 4.427], [1.386, 6.749, 5.687], [4.015, 3.249, 9.39], [7.885, 4.445, 4.317], [8.343, 10.104, 5.83], [9.819, 2.763, 5.986], [6.319, 6.595, 3.585], [6.289, 4.358, 10.311], [6.809, 1.727, 8.638], [4.294, 0.276, 9.193], [7.231, 9.314, 8.772], [6.944, 1.912, 5.566]], "O": [[5.886, 4.81, 4.203], [7.454, 1.057, 1.712], [7.36, 2.688, 4.045], [10.308, 1.172, 2.138], [6.625, 0.163, 5.37], [10.174, 7.545, 5.797], [0.91, 10.221, 4.41], [0.663, 7.92, 8.503], [5.848, 7.802, 4.879], [5.157, 6.153, 2.325], [2.362, 2.126, 3.23], [4.786, 2.374, 2.887], [2.742, 0.083, 2.053], [9.232, 6.093, 0.783], [2.359, 8.212, 5.996], [8.823, 2.929, 0.687], [1.975, 6.182, 0.643], [7.188, 2.711, 7.234], [6.737, 9.107, 0.171], [6.234, 7.745, 7.98], [0.865, 4.166, 1.777], [2.712, 8.03, 3.094], [3.994, 4.127, 7.753], [3.168, 6.642, 8.743], [4.496, 4.913, 10.364], [8.733, 4.132, 5.83], [3.228, 4.534, 2.422], [7.406, 4.719, 9.025], [3.153, 2.768, 0.549], [6.348, 5.372, 6.674], [3.375, 1.711, 8.617], [9.977, 7.574, 2.799], [6.592, 6.466, 0.104], [5.216, 2.53, 5.611], [4.708, 0.582, 0.523], [3.964, 8.07, 0.643], [3.072, 9.478, 8.915], [8.109, 0.737, 9.354], [4.087, 6.19, 6.012], [9.169, 9.451, 0.962], [8.767, 4.186, 2.831], [7.949, 6.227, 4.316], [5.74, 2.774, 9.578], [1.247, 8.564, 0.858], [0.524, 3.101, 4.705], [2.017, 3.977, 9.265], [8.439, 7.92, 9.343], [5.871, 0.191, 8.385], [8.615, 6.205, 7.561], [1.362, 0.632, 7.236], [0.103, 2.921, 7.593], [7.175, 7.838, 2.509], [0.47, 1.207, 9.916], [5.366, 9.679, 2.755], [8.303, 9.065, 4.43], [1.449, 5.421, 6.747], [8.479, 9.214, 7.307], [1.344, 5.949, 4.019], [8.868, 1.326, 5.807], [6.423, 3.879, 1.586], [3.536, 0.508, 5.138], [3.225, 3.783, 4.899]], "Ta": [[9.237, 0.926, 0.613], [1.381, 2.035, 8.574], [2.08, 10.014, 5.815], [1.329, 7.224, 2.162], [1.686, 4.056, 3.639], [4.773, 4.427, 6.015], [2.18, 7.984, 9.589], [8.259, 7.772, 0.954]]}}, "run_times": ["melt and quench on the learned potential PET-MAD-S 1.6 (with VASP's single points, to correct its pressure), 6 runs (98 to 103 atoms): 3,354 to 8,320 s each on 4 vCPUs (AMD EPYC, Intel Xeon).", "r²SCAN+rVV10 relaxation in VASP, 6 runs (98 to 103 atoms): 235 to 746 s each on 16 vCPUs (AMD EPYC, Intel Xeon).", "r²SCAN response to a field in VASP, 4 runs (98 atoms): 525 to 1,123 s each on 16 vCPUs (AMD EPYC, Intel Xeon).", "r²SCAN+rVV10 force constants in VASP, 4 runs (98 atoms): 382 to 597 s each on 16 vCPUs (AMD EPYC, Intel Xeon).", "r²SCAN+rVV10 elastic constants in VASP, 6 runs (98 to 103 atoms): 382 to 869 s each on 16 vCPUs (AMD EPYC, Intel Xeon).", "HSE06 levels in VASP, 4 runs (98 atoms): 122 to 173 s each on 16 vCPUs (AMD EPYC, Intel Xeon).", "r²SCAN optical spectrum in VASP, 4 runs (98 atoms): 388 to 947 s each on 16 vCPUs (AMD EPYC, Intel Xeon)."]}